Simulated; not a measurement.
{"formula": "Ta2Al", "space_group": "P4_2/mnm", "property": "relaxed structure and formation energy", "method": {"name": "r²SCAN", "program": "dft", "known_error": "On alloys and other crystals with few anions or none in our tests, it missed measured formation enthalpies by 0.05 eV per atom and volumes by 1.5% on average."}, "notes": ["A learned potential took the relaxation's first steps, and DFT finished it. No distortion of lower symmetry was looked for, except any that an order of spins or orbitals brings, so the crystal may be unstable against one.", "The values with spin–orbit coupling rest on a further run, with no atom moved. All the others leave it out.", "The hull is built from a list of measured and predicted phases of these elements, in the same method. Most of those were relaxed by a learned potential and then loosely by DFT, which in a few left the potential's cell as it was.", "In our tests the cohesive energies of 22 transition metals missed by 0.4 eV per atom on average, and a compound carries its elements' errors in proportion.", "The states at the Fermi level are averaged over about 0.1 eV.", "A label such as Ta1 counts that element's sites, in the structure's order.", "The formation energy is relative to bcc Ta and fcc Al.", "The relaxed crystal is itself among the listed phases, one from the Materials Project."], "structure": {"cell": {"a": 9.904, "c": 5.188}, "sites": [["Ta", "4f", 0.3978, 0.3978, 0], ["Ta", "8i", 0.1291, 0.4644, 0], ["Ta", "8j", 0.1814, 0.1814, 0.2518], ["Al", "2a", 0, 0, 0], ["Al", "8i", 0.0664, 0.7377, 0]], "relaxed_in": "r²SCAN", "before_relaxation": {"source": "a calculated one from the Materials Project", "space_group": "P4_2/mnm", "cell": {"a": 9.905, "c": 5.195}, "sites": [["Ta", "4f", 0.398, 0.398, 0], ["Ta", "8i", 0.1292, 0.4642, 0], ["Ta", "8j", 0.1814, 0.1814, 0.2518], ["Al", "2a", 0, 0, 0], ["Al", "8i", 0.0664, 0.7376, 0]]}}, "values": {"formation_energy_eV_per_atom": -0.302, "energy_above_hull_meV_per_atom": 0, "cohesive_energy_eV_per_atom": 6.8, "band_gap_eV": 0.0, "states_at_fermi_level_per_eV_per_atom": 0.52, "unenhanced_sommerfeld_coefficient_mJ_per_K2_per_mol_of_atoms": 1.23, "density_g_per_cm3": 12.69, "volume_Å3_per_atom": 16.96, "magnetic_order": "none", "formation_energy_with_spin_orbit_eV_per_atom": -0.307, "band_gap_with_spin_orbit_eV": 0.0, "states_at_fermi_level_with_spin_orbit_per_eV_per_atom": 0.55, "dimensions_of_bonding": 3, "is_polar": false, "nearest_neighbours_Å": {"Ta–Ta": 2.58, "Al–Al": 2.68}, "neighbours": {"Ta1": "9 Ta at 2.74 to 3.30 Å and 6 Al (2 at 2.96 and 4 at 3.06 Å)", "Ta2": "10 Ta (2 at 2.65 to 2.74 and 8 at 3.13 to 3.20 Å) and 4 Al (2 at 2.78 and 2 at 2.82 Å)", "Ta3": "9 Ta (2 at 2.58 to 2.61 and 7 at 3.13 to 3.30 Å) and 5 Al (3 at 2.86 and 2 at 2.89 Å)", "Al1": "4 Al at 2.68 Å and 8 Ta (4 at 2.86 and 4 at 2.96 Å) [icosahedron]", "Al2": "2 Al at 2.68 and 2.74 Å and 10 Ta at 2.78 to 3.06 Å [icosahedron]"}, "lowest_mixture_of_other_formulas": [{"formula": "Ta3Al2", "space_group": "P4_132", "share_of_atoms": 0.5, "formation_energy_eV_per_atom": -0.304, "structure_is_by_analogy": true}, {"formula": "Ta11Al4", "space_group": "P2/m", "share_of_atoms": 0.5, "formation_energy_eV_per_atom": -0.219, "structure_is_from": "the Materials Project"}], "energy_above_that_mixture_meV_per_atom": -40}, "measured": ["Measured: band gap 0 eV (metallic, no gap).", "Measured: density 12.774 g/cm³ (X-ray).", "Measured: formation enthalpy -0.118 eV/atom (298 K, Knudsen effusion mass spectrometry).", "Measured: formation enthalpy -34.2 kJ/mol (298 K, Knudsen effusion mass spectrometry)."], "notes_on_the_results": {"notes": ["Learned potentials relaxed some other structures of this formula and put them higher, and DFT didn't calculate them, so one may still be lower. Of those with another symmetry than this one, the nearest is in space group Fmmm, and is estimated to lie about 105 meV per atom higher.", "No lower state came from starting with parallel or opposed spins."]}, "run_times": {"relaxation_and_ground_state": ["The learned potential PET-MAD, first guess at the structure, which DFT may not use (30 atoms): 12 s on 4 vCPUs (Intel Xeon).", "r²SCAN single point, 2 runs (30 atoms): 32 s (72 k-points, light settings) and 3.2 min (24 k-points, spin-polarised) on 4 vCPUs.", "r²SCAN single point, 10 runs: from 10 s (30 atoms, 180 k-points) to 3.7 min (30 atoms, 72 k-points, spin-polarised, light settings) on 16 vCPUs, summing to 10 min.", "r²SCAN relaxation (30 atoms, 72 k-points, 5 steps): 60 s on 16 vCPUs (Intel Xeon).", "r²SCAN single point with band energies (30 atoms, 80 k-points, bands at 72 k-points): 24 s on 16 vCPUs (AMD EPYC).", "r²SCAN single point with density of states (30 atoms, 32 k-points, 256-point k-mesh for the density of states): 12 s on 16 vCPUs (AMD EPYC).", "r²SCAN+SOC single point with density of states (30 atoms, 32 k-points, 256-point k-mesh for the density of states): 4.5 min on 16 vCPUs (AMD EPYC).", "Together these used 4.6 vCPU-hours."]}}